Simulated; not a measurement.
{"formula": "TlNpSn2Cl8", "space_group": "P-1", "property": "relaxed structure and formation energy", "method": {"name": "r²SCAN+U (U = 1 eV on Np)", "program": "dft", "known_error": "On 18 oxides and halides of Np and Pu in our tests, each left out of the fit of its elements' energies, it missed measured formation enthalpies by 0.04 eV per atom on average, but, partly against estimated enthalpies, it put some halides 0.05 to 0.27 too low."}, "notes": ["A learned potential took the relaxation's first steps, and DFT finished it. No distortion of lower symmetry was looked for, except any that an order of spins or orbitals brings, so the crystal may be unstable against one.", "The values with spin–orbit coupling rest on a further run, with no atom moved and the spins started along c. All the others leave it out.", "The hull is built from a list of measured and predicted phases of these elements, in the same method. Most of those were relaxed by a learned potential and then loosely by DFT, which in a few left the potential's cell as it was.", "The energies of the metals with a U, and of O₂, F₂ and Cl₂, each have a shift that is fitted to measured formation enthalpies.", "In our tests on halides, partly against estimated enthalpies, the method favoured trivalent Np too much, by up to 0.25 eV per atom, which bears on the energy above the hull.", "A label such as Cl1 counts that element's sites, in the structure's order.", "The formation energy is relative to hcp Tl, Np's fitted energy, grey Sn and Cl₂'s fitted energy.", "Our list of phases has no other structure of this formula, so none was compared.", "The moments on neptunium are the spins alone, without the orbital moment, which opposes the spin and is usually as large or larger. The real moments on neptunium, and their order, may be quite different, or they may vanish.", "Neptunium has no stable isotope, so this crystal is radioactive.", "The formation energy isn't corrected for spin–orbit coupling.", "In our tests on NpO₂ and PuO₂, the gap in r²SCAN+U was 0.9 to 1.4 eV too narrow (against the measured gaps in McCleskey et al., J. Appl. Phys. 113, 013515, 2013).", "With spin–orbit coupling a gap in r²SCAN+U is usually too narrow, so it needn't be nearer the real one than the gap without.", "r²SCAN+U can choose the wrong magnetic order, or give one to a crystal that really has none."], "caution": "Some of these results are doubtful; see the notes after them.", "structure": {"cell": {"a": 6.305, "b": 6.744, "c": 9.25, "alpha": 85.27, "beta": 87.44, "gamma": 89.52}, "sites": [["Tl", "1a", 0, 0, 0], ["Np", "1b", 0, 0, 0.5], ["Sn", "2i", 0.5124, 0.4994, 0.2454], ["Cl", "2i", 0.227, 0.8268, 0.2834], ["Cl", "2i", 0.2596, 0.3346, 0.4613], ["Cl", "2i", 0.2667, 0.8683, 0.7177], ["Cl", "2i", 0.2635, 0.378, 0.0667]], "relaxed_in": "r²SCAN+U (U = 1 eV on Np)", "before_relaxation": {"source": "a calculated one from the Alexandria database", "space_group": "P-1", "cell": {"a": 6.582, "b": 6.875, "c": 9.069, "alpha": 86.79, "beta": 88, "gamma": 88.54}, "sites": [["Tl", "1a", 0, 0, 0], ["Np", "1b", 0, 0, 0.5], ["Sn", "2i", 0.496, 0.4898, 0.2476], ["Cl", "2i", 0.2252, 0.8237, 0.2848], ["Cl", "2i", 0.2486, 0.3193, 0.465], ["Cl", "2i", 0.2554, 0.8598, 0.7157], ["Cl", "2i", 0.2774, 0.3677, 0.044]]}}, "values": {"formation_energy_eV_per_atom": -1.536, "energy_above_hull_meV_per_atom": 59, "band_gap_eV": 2.68, "gap_is_direct": false, "least_direct_gap_eV": 2.75, "density_g_per_cm3": 4.08, "volume_Å3_per_atom": 32.63, "magnetic_order": "ferromagnetic", "kind_of_order_is_decided_in_this_method": false, "net_moment_μB_per_formula_unit": 4.0, "band_gap_with_spin_orbit_eV": 2.37, "dimensions_of_bonding": 3, "is_polar": false, "nearest_neighbours_Å": {"Sn–Cl": 2.52, "Np–Cl": 2.74, "Tl–Cl": 3.17}, "neighbours": {"Tl": "6 Cl (2 at 3.17, 2 at 3.18 and 2 at 3.22 Å) [TlCl₆ octahedron, angles 71 to 109°]", "Np": "6 Cl (2 at 2.74, 2 at 2.77 and 2 at 2.79 Å) [NpCl₆ octahedron, angles 85 to 95°]", "Sn": "5 Cl at 2.52 to 3.21 Å [1 more Cl at 3.40 Å]", "Cl1 and Cl3": "1 Np at 2.74 to 2.77 Å, 1 Sn at 2.84 to 2.87 Å and 1 Tl at 3.18 to 3.22 Å", "Cl2": "1 Sn at 2.67 Å and 1 Np at 2.79 Å", "Cl4": "2 Sn at 2.52 and 3.21 Å and 1 Tl at 3.17 Å"}, "lowest_mixture_of_other_formulas": [{"formula": "TlSn2Cl5", "space_group": "I4/mcm", "share_of_atoms": 0.667, "formation_energy_eV_per_atom": -1.162, "structure_is_by_analogy": true}, {"formula": "NpCl3", "space_group": "P6_3/m", "share_of_atoms": 0.333, "formation_energy_eV_per_atom": -2.461, "structure_is_from": "the Materials Project"}], "energy_above_that_mixture_meV_per_atom": 59}, "notes_on_the_results": {"notes": ["The lowest orders that were compared lie within 1 meV per magnetic atom of each other, so in this method the crystal would order only below about 10 K, if at all, unless other pairs of spins couple more strongly.", "Through its 6 Cl, Tl shares edges with 2 Np, and corners with 8 Sn. Through its 6 Cl, Np shares edges with 2 Tl, and corners with 6 Sn. Through its 5 Cl, Sn shares an edge with 1 Sn, and corners with 4 Tl and 3 Np.", "The magnetic order is undecided, since the lowest states are too close to rank with confidence.", "Occupations of the f shells' natural orbitals, out of 1 for each spin, with U = 1 eV on Np: Np, majority 1.00 × 3, 0.99, 0.04, 0.03, 0.01 and minority 0.04, 0.03 × 2, 0.01 × 3, 0.00. These 5f orbitals are found without spin–orbit coupling, which would mix them, so the real states are combinations of them.", "The electrons with a U may settle in several states, and this is the lowest that a search found in this cell.", "The band gap is indirect, from the zone-boundary point k = (0.5, 0, 0.5) to a point near k = (0.04, −0.33, 0.06). Both edges of the gap belong to the majority spin. The least direct gap within one spin lies at a point near k = (0.09, −0.35, 0.07). Here k is in the reciprocal axes of the conventional cell."]}, "run_times": {"relaxation_and_ground_state": ["The learned potential PET-OMat, first guess at the structure, which DFT may not use (12 atoms): 13 s on 4 vCPUs (Intel Xeon).", "r²SCAN+U single point, 7 runs (12 atoms, spin-polarised): from 41 s (18 k-points, light settings) to 4.2 min (24 k-points) on 4 vCPUs (Intel Xeon), summing to 9.8 min.", "r²SCAN+U single point, 8 runs (spin-polarised, light settings): from 18 s (24 atoms, 15 k-points) to 36 s (24 atoms, 12 k-points) on 16 vCPUs (Intel Xeon), summing to 3.3 min.", "r²SCAN+U search for the lowest filling of the orbitals, 2 runs (12 atoms, 8 k-points, spin-polarised, light settings): 97 s to 4.0 min each on 4 vCPUs (Intel Xeon).", "r²SCAN+U relaxation, with its SCF unconverged, 3 runs (spin-polarised): from 4.0 min (12 atoms, 96 k-points) to 8.2 min (12 atoms, 24 k-points, 15 steps) on 16 vCPUs (Intel Xeon), summing to 20 min.", "r²SCAN+U relaxation (12 atoms, 24 k-points, spin-polarised, 16 steps): 15 min on 16 vCPUs (Intel Xeon).", "r²SCAN+U relaxation, 2 runs (spin-polarised, 2 steps): 5.0 min (12 atoms, 96 k-points) and 7.6 min (24 atoms, 48 k-points) on 32 vCPUs (Intel Xeon).", "r²SCAN+U single point with band energies, 4 runs (12 atoms, spin-polarised): from 34 s (18 k-points, bands at 19 k-points) to 2.3 min (96 k-points, bands at 109 k-points) on 16 vCPUs (Intel Xeon), summing to 5.7 min.", "r²SCAN+U+SOC single point with band energies, 2 runs (12 atoms, 18 k-points): 11 min (bands at 19 k-points) and 25 min (with a search for the band edges over many further k-points) on 16 vCPUs (Intel Xeon).", "Together these used 29 vCPU-hours."]}}